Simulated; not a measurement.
{"formula": "CdZn4O5", "space_group": "I-4m2", "property": "point defect", "of": {"defect": "interstitial H"}, "method": {"name": "r²SCAN supercell at one k-point, searched from several starting structures in PBEsol, corrected for its size, and set against HSE06's band edges", "program": "VASP 6.6.1, with our DFT code for the band edges and the permittivity, and pydefect 0.10.1 for the correction"}, "notes": ["Charges from +1 to −1 were calculated, in a supercell of 90 atoms whose images lie 9.8 Å apart. There, at one mean-value k-point, away from Γ, VASP relaxed 13 defect structures with PBEsol, and then, with r²SCAN, the best at each charge that the defect held. A relaxation stops, often at its first step in the second functional, once it is predicted to gain under 4 meV more in the first or 8 meV in the second, and that gain is counted. One that runs out of steps may have up to 50 meV left. The size correction (after Kumagai and Oba) uses a static permittivity of 10.1 to 10.4 by axis.", "Only its likeliest places were calculated, so a lower one may have been missed. Only the nearest neighbours are listed, so longer bonds may be left out.", "The remaining notes are on the crystal's structure and ground state.", "The gap of an oxide of Zn, Cd, In or tetravalent Sn in r²SCAN is often half the real one."], "caution": "Some of these results are doubtful; see the notes after them.", "structure": {"cell": {"a": 3.276, "c": 23.46}, "sites": [["Cd", "2a", 0, 0, 0], ["Zn", "4e", 0, 0, 0.2028], ["Zn", "4e", 0, 0, 0.3914], ["O", "2c", 0, 0.5, 0.25], ["O", "4f", 0, 0.5, 0.0615], ["O", "4f", 0, 0.5, 0.6557]], "relaxed_in": "r²SCAN", "starting_structure": "a calculated one, made by putting other elements into a structure from the Materials Project or the Crystallography Open Database and relaxing it with the learned potential PET-OMat"}, "values": {"stable_charges": null, "transition_levels": null, "formation_energy_with_fermi_level_at_valence_band_top_eV": null, "formation_energy_with_fermi_level_in_mid_gap_eV": null}, "ground_state": {"method": "r²SCAN", "program": "our DFT code", "energy_above_hull_meV_per_atom": 38, "magnetic_order": "none"}, "notes_on_the_results": {"notes": ["The band edges are HSE06's, by our DFT code, 1.9 eV apart. Aligned by the mean electrostatic potential, HSE06's valence-band top lies 0.86 eV below r²SCAN's, and its conduction-band bottom 0.31 eV above r²SCAN's, whose gap is 0.72 eV with the supercell's settings. Unless it is said below, a deep level stays put while those edges move, so its depth changes by that edge's shift.", "The defect's levels aren't settled, since at a charge of +1 a run didn't finish or didn't settle.", "The study goes on without counting those runs of the defect, so none of the numbers below is settled. As the Fermi level rises through the gap, the defect's charge goes from +1 to 0. (+1/0) is shallow: no deeper state of its electron was found, and a hydrogen-like model with a calculated band mass of 0.17 free-electron masses binds it by roughly 0.021 eV.", "At a charge of +1, it has 1 O at 0.98 Å.", "Formation energy, not settled: −0.09 eV with the Fermi level in mid-gap (−1.03 eV at the valence-band top and 0.84 eV at the conduction-band bottom), under the conditions of growth that favour the defect most, with a chemical potential, counted from the element at 0 K, of −0.71 eV for H, in equilibrium with H₂ gas at 1000 K and 1 bar. Steam and other gaseous compounds are counted only as solids at 0 K, so in a crystal that hydrogen reduces easily the true energy is higher. Where the energy is below zero, the defect would form until it had moved the Fermi level. From H₂ gas at 1000 K and 1 bar, whatever else that would form, H⁺ costs −1.03 eV with the Fermi level at the valence-band top.", "At a charge of +1 at least one starting structure didn't settle, or rearranged the whole cell, and is left out."], "on_the_method": {"known_error": "This sort of defect wasn't checked systematically, but donors' levels deeper than 0.1 eV were 0.4 eV from measured ones on average, and anion vacancies' 0.6 eV; formation energies were 0.5 eV off for Schottky and Frenkel pairs, nearly all in halides, and a like calculation of neutral oxygen vacancies was 0.8 eV off."}}, "run_times": {"this_property": ["Our DFT code, r²SCAN single point (10 atoms, 81 k-points): 4 s on 4 vCPUs (Intel Xeon 6975P-C).", "Our DFT code, HSE06 single point (10 atoms, 144 k-points): 15 min on 16 vCPUs (AMD EPYC).", "Our DFT code, r²SCAN single point with band energies (10 atoms, 243 k-points, bands at 4 k-points): 8 s on 4 vCPUs (AMD EPYC 9R45).", "Our DFT code, r²SCAN DFPT Γ-point phonons, permittivity and Born charges with their ground state (10 atoms, 288 k-points, 1,944-point k-mesh for the density and further k-points of its own for the field's response): 9.3 min on 4 vCPUs (Intel Xeon 6975P-C).", "pydefect, finite-size charge corrections, 12 runs: 2 to 3 s each on 4 vCPUs (AMD EPYC), summing to 31 s.", "Its runs, timed or not, include those on the perfect crystal, and any on an element, but not those behind its hull of competing phases."]}}